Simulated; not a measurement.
{"formula": "MgMn6Ge6", "space_group": "Immm", "property": "Bader charges", "method": {"name": "r²SCAN, with Bader's analysis of the density", "program": "our DFT code", "known_error": "In our tests on over 100 crystals, our DFT code's and VASP's mean charges of an element differed by 0.01 e in the median, and by about 0.3 e at most, in perchlorates, where our DFT code's match a calculation with all the electrons."}, "notes": ["Sites are numbered by element in the order of the structure's list, and are given only where an element's atoms differ by 0.05 e or more.", "A range is over the atoms of one site, which the magnetic order or its distortion makes unlike.", "A Bader charge is not an oxidation state: in a salt it's usually smaller, and in an alloy it also counts how the atoms share the space.", "Our own script averages the atoms' charges, and gives any maximum of the density on a bond between two like atoms of a non-metal or metalloid to those atoms.", "Electrons between the atoms, as in an electride, count as an atom's unless the density has a maximum there.", "The remaining notes are on the crystal's structure and ground state.", "A non-collinear magnetic order, of which none was calculated, may be lower.", "r²SCAN can give a metal moments that are too large, or that the real one lacks, and can choose the wrong order.", "r²SCAN's large moments on Mn made several metals' volumes over 5% too large in our tests."], "caution": "The crystal's structure or ground state is in some doubt; see the notes after the results.", "structure": {"cell": {"a": 5.274, "b": 8.1, "c": 9.108}, "sites": [["Mg", "2a", 0, 0, 0], ["Mn", "4h", 0, 0.247, 0.5], ["Mn", "8k", 0.25, 0.25, 0.25], ["Ge", "4g", 0, 0.3387, 0], ["Ge", "4i", 0, 0, 0.3286], ["Ge", "4j", 0.5, 0, 0.1669]], "relaxed_in": "r²SCAN", "starting_structure": "a calculated one from the Alexandria database"}, "values": {"mean_charges_e": {"Mg": 1.63, "Mn": 0.36, "Ge": -0.63}, "charges_of_unlike_sites_e": {"Mn1": 0.4, "Mn2": 0.34, "Ge1": -0.58, "Ge2": {"from": -0.62, "to": -0.55}, "Ge3": -0.73}, "mean_basin_volumes_Å3": {"Mg": 6.2, "Mn": 12.1, "Ge": 19.3}}, "ground_state": {"method": "r²SCAN", "program": "our DFT code", "energy_above_hull_meV_per_atom": 59, "magnetic_order": "antiferromagnetic", "kind_of_order_is_decided_in_this_method": false}, "notes_on_the_results": {"notes": ["The remaining notes are on the crystal's structure and ground state.", "The magnetic order is undecided, since the lowest states are too close to rank with confidence.", "In its magnetic order, a distortion shifts atoms by up to 0.03 Å, which is averaged out in the structure that is given."]}, "run_times": {"this_property": ["Our DFT code, r²SCAN single point with Bader charges (26 atoms, 270 k-points, spin-polarised): 2.4 min on 16 vCPUs (AMD EPYC)."]}}